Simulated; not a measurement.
{"formula": "Co3Cu", "space_group": "R-3m", "property": "magnetic moments under pressure", "method": {"name": "r²SCAN, from cells of slightly less and more volume with the shape and atoms relaxed, at 0 K", "program": "dft", "known_error": "In our tests of r²SCAN on three strongly magnetic metals, the net moment's fall with pressure was within 12% of the measured one in two of them, but three times too small in YFe₂, and in 29 crystals whose d ln m/d ln V was 1 or more, another meta-GGA found no magnetic order in half, and typically differed by a factor of two in the rest."}, "notes": ["The remaining notes are on the crystal's structure and ground state.", "r²SCAN puts the magnetic metals Cr, Fe and Co too low in energy beside many of their compounds, so one that has been made can seem unstable, most of all where that element is among its competing phases.", "r²SCAN can give a metal moments that are too large, or that the real one lacks, and can choose the wrong order."], "structure": {"cell": {"a": 2.478, "c": 24.714}, "sites": [["Co", "3a", 0, 0, 0], ["Co", "6c", 0, 0, 0.252], ["Cu", "3b", 0, 0, 0.5]], "relaxed_in": "r²SCAN", "starting_structure": "a calculated one from the Alexandria database"}, "values": {"log_moment_slope_with_log_volume": 0.46, "hydrostatic_bulk_modulus_GPa": 199}, "ground_state": {"method": "r²SCAN", "program": "dft", "energy_above_hull_meV_per_atom": 71, "magnetic_order": "ferromagnetic"}, "notes_on_the_results": {"notes": ["With 2% less and more volume (steps of 0.02 in ln V), and the shape and atoms relaxed, in the same magnetic order, the pressure changes by +4.18 and −3.77 GPa, which is a bulk modulus of 199 GPa. Each 1% of volume changes a by 0.32% and c by 0.36%.", "The integral of the spin density's size, which is 1.57 μB per atom, changes by −0.93% when squeezed and by +0.92% when stretched, so d ln m/d ln V is 0.46. The net moment changes by −0.040 and +0.040 μB per formula unit."]}, "run_times": {"this_property": ["r²SCAN relaxation in a fixed cell, 5 runs (4 atoms, 5,488 k-points, spin-polarised): from 16 s to 52 s (both of those: 3 steps) on 16 vCPUs, summing to 2.2 min."]}}